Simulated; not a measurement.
{"step": "TiCl2* + H* → TiCl* + HCl*", "face": "Al₃Ti(110)", "about": "Part of a network of reactions for the thermal atomic layer deposition of Al3Ti on itself. The slab was cut from the crystal at rev-vdW-DF2's lattice (a = 3.833, c = 8.610 Å), and is 8.1 Å thick, with its lowest 57% of atoms held and Al outermost. In rev-vdW-DF2 it had the lowest surface energy of 23 endings of 9 low-index faces that aren't polar, each in its smallest cell, at chemical potentials midway between those of the film's equilibria with its two neighbouring solids. In rev-vdW-DF2's tests of this slab with Cl, CO and an adatom, a finer k-mesh than the energies' moved an energy of adsorption by up to 0.03 eV (1.9%), a wider cell (where the site was the same) by 0.007 eV (0.5%), and more held layers by 0.07 eV (4.5%), where the percentages are of those energies' mean size.", "method": "Plane-wave PAW DFT in our DFT code. rev-vdW-DF2 made the structures and vibrations, from starts that learned potentials proposed, and r²SCAN+rVV10, optB88-vdW and RPBE are single points on those structures. optB88-vdW is close kin to rev-vdW-DF2, so their agreement shows little, and RPBE has no dispersion, so it binds large fragments too weakly. A star marks what is adsorbed. Each fragment is alone in its cell on a clean face, where a film that grows is crowded and rough. Energies are electronic, with no zero-point energy unless they say so. The slab is Al66Ti18, with its lowest 48 atoms held, in a cell of 1.40 nm² by 25 Å, with a dipole correction. Its k-mesh is 2×2 shifted for structures and 3×3 shifted for energies, which are extrapolated from a Gaussian smearing of 0.2 eV. Each energy had a search for lower electronic states. rev-vdW-DF2's also tested for a magnet, and the other methods have spin only where it found one. Wavenumbers are with the slab held still, so by the reduced mass the stretch of a bond to one of its atoms is too low, by up to about half where that atom is much the lighter. Reactants and products are each at their lowest found, and apart, from runs that aren't among those timed here. Atoms count as bonded within 1.22 times the sum of their covalent radii plus 0.1 Å, and hollows of different stacking aren't told apart.", "search": "The learned potential PET-MAD began 36 scans and 80 guesses with the bonds half made, and refined the lowest, which it also tried at 24 other places. Another learned potential climbed from 32 copies of the lowest tops. DFT tried 3 of the lowest paths, and a lower one may exist. Moves between sites and conformers are taken to be faster than the step. One calculator jumped between all these structures, which is the likely cause of any warning on its trajectory's energy.", "known_errors": ["Against 15 barriers of small molecules on Ru, Rh, Ir and NiAl, derived from measurements (three are those of functionals that match molecular beams, one of them RPBE), the mean absolute error was 0.41 eV (46% of the mean size) in rev-vdW-DF2, 0.50 (55%) in r²SCAN+rVV10, 0.35 (39%) in optB88-vdW and 0.16 (18%) in RPBE. On average rev-vdW-DF2 put the 7 from the gas 0.56 eV (77%) too low, the 5 splittings on the surface 0.29 eV (31%) too low and the 3 recombinations 0.28 eV (22%) too high. In rev-vdW-DF2, 29 differences between them of over 0.2 eV (0.87 on average) were 58% off, and 86% had the right sign. So rev-vdW-DF2 missed our pass mark (0.2 eV and 25%, with differences under 50% off and 85% right in sign). RPBE met it. Trends between faces are barely tested. No measured case had a halogen, a precursor or a large ligand, or was on Mo or a silicide.", "In all 26 whole reactions that were checked against tabulated enthalpies (of metal halides, carbonyls and RuO₄), all four methods put the way from the gaseous precursor to the film too far uphill, by a mean 1.6 to 1.9 eV a molecule (47% to 57% of the mean size). Their spread doesn't show this error, and how it's shared among the steps is unknown.", "A random 162 steps were searched again on PET-MAD alone, about three times as hard and from another seed. In rev-vdW-DF2 its top was over 0.1 eV lower (about 14% of a typical barrier) in 24, and that much higher in 11. Only 10 of the lower ones were converged saddles that lead to the products, and those were at most 0.5 eV lower.", "As a test of the program alone, VASP made r²SCAN+rVV10 single points on the same structures for 1099 steps of smaller fragments without spin. Its barriers differed from our DFT code's by a mean 0.004 eV (0.6% of their mean size), and by at most 0.03."], "outcome": "The top is a saddle that was converged on DFT's forces, with a negative curvature along its mode. DFT relaxations from its two sides gave the structures before and after it. Those could stop at 0.05 eV/Å, so either may be a shelf and no true minimum.", "top_above_the_reactants_eV": {"rev-vdW-DF2": 2.0, "r²SCAN+rVV10": 2.01, "optB88-vdW": 2.03, "RPBE": 1.58, "range": "0.45 eV, 24% of their mean size (0.03 eV without RPBE)"}, "reaction_energy_eV": {"rev-vdW-DF2": 1.96, "r²SCAN+rVV10": 1.99, "optB88-vdW": 2.0, "RPBE": 1.49, "range": "0.51 eV, 27% of their mean size (0.04 eV without RPBE)", "signs": "agree"}, "rates": {"about": "By transition-state theory, at kT/h over the highest in free energy of the top and the two sides, with no tunnelling, diffusion or count of equivalent paths. Where two fragments meet, a constant is per site, and is to be multiplied by both coverages. The adsorbate's atoms vibrate harmonically on a rigid slab, with imaginary modes and those under 50 cm⁻¹ raised to that, which understates the entropy of what is loosely bound.", "°C": [200, 300, 400], "forward": {"rev-vdW-DF2_zero_point_change_to_the_top_eV": -0.02, "rev-vdW-DF2_prefactor_over_the_top_at_300_°C_per_s": "1.2e+14", "log10_rate_constant_per_s": {"rev-vdW-DF2": [-7.1, -3.3, -0.7], "r²SCAN+rVV10": [-7.3, -3.4, -0.8], "optB88-vdW": [-7.4, -3.6, -0.9], "RPBE": [-2.7, 0.3, 2.4], "range": [4.7, 3.9, 3.3], "range_without_RPBE": [0.3, 0.3, 0.2]}}, "backward": {"rev-vdW-DF2_zero_point_change_to_the_top_eV": -0.01, "rev-vdW-DF2_prefactor_over_the_top_at_300_°C_per_s": "1.7e+12", "log10_rate_constant_per_s": {"rev-vdW-DF2": [11.9, 12.0, 12.0], "r²SCAN+rVV10": [12.1, 12.1, 12.1], "optB88-vdW": [12.0, 12.0, 12.1], "RPBE": [11.3, 11.5, 11.6], "range": [0.8, 0.6, 0.5], "range_without_RPBE": [0.2, 0.1, 0.1]}}}, "in_rev-vdW-DF2": {"apart": {"TiCl2*": "Ti to 4 Al and 1 Ti; Cl to 1 Al (×2)", "H*": "H to 2 Al and 1 Ti", "TiCl*": "Ti to 5 Al", "HCl*": "no bond to the slab"}, "along_the_path": {"before": {"eV_against_the_top_on_the_structures_mesh": -1.77, "parting_Ti1–Cl2_Å": 2.36, "forming_Cl2–H4_Å": 2.65, "bonded": "Ti to 5 Al; Cl to 1 Al; H to 2 Al and 1 Ti"}, "top": {"eV_against_the_top_on_the_structures_mesh": 0.0, "parting_Ti1–Cl2_Å": 3.89, "forming_Cl2–H4_Å": 1.32, "bonded": "Ti to 5 Al"}, "after": {"eV_against_the_top_on_the_structures_mesh": -0.02, "parting_Ti1–Cl2_Å": 4.5, "forming_Cl2–H4_Å": 1.31, "bonded": "Ti to 5 Al"}}, "at_the_top": {"bonds_to_the_slab_Å": {"Ti1–Al(s)": [2.65, 2.79, 2.79, 2.82, 2.82]}, "own_bonds_Å": {"Ti1–Cl3": 2.22, "Cl2–H4": 1.32}, "bader_charge_e": 0.34, "bader_charges_e": {"Ti1": 1.06, "Cl2": -0.34, "Cl3": -0.61, "H4": 0.23}, "work_function_eV": {"clean": 4.3, "with_it": 4.9}, "moment_of_the_cell_μB": 0.69, "largest_move_of_a_slab_atom_Å": 0.27, "wavenumbers_cm-1": "29i 26 35 50 60 107 140 149 183 218 433 2464", "structure_Å": "Ti1 0.00 0.00 1.28; Cl2 -3.41 -0.02 3.15; Cl3 0.63 0.00 3.41; H4 -3.29 0.13 1.84; Al(s) -0.05 0.00 -1.36; Al(s) 1.28 -2.14 0.04; Al(s) -1.37 2.13 0.05; Al(s) -1.38 -2.13 0.05; Al(s) 1.28 2.14 0.05"}}, "run_times": ["a search for a fragment's poses with the learned potential PET-MAD (87 atoms): 703 s on 16 vCPUs (Intel Xeon).", "a search for a step's saddles with the learned potential PET-MAD (88 atoms): 2,760 s on 16 vCPUs (AMD EPYC).", "rev-vdW-DF2 search for a saddle and its ends in our DFT code, with the learned potential PET-MAD choosing the steps, 2 runs (88 atoms): 742 to 4,207 s each on 16 vCPUs (AMD EPYC, Intel Xeon).", "rev-vdW-DF2 relaxation of a slab in our DFT code (84 atoms): 22 s on 16 vCPUs (AMD EPYC).", "rev-vdW-DF2 single point on a slab in our DFT code, with a search for lower electronic states, 3 runs (84 to 88 atoms): 16 to 228 s each on 16 vCPUs (AMD EPYC).", "r²SCAN+rVV10 single point on a slab in our DFT code, with a search for lower electronic states, 2 runs (84 to 88 atoms): 87 to 873 s each on 16 vCPUs (AMD EPYC).", "optB88-vdW single point on a slab in our DFT code, with a search for lower electronic states, 2 runs (84 to 88 atoms): 23 to 147 s each on 16 vCPUs (AMD EPYC).", "RPBE single point on a slab in our DFT code, with a search for lower electronic states, 2 runs (84 to 88 atoms): 21 to 108 s each on 16 vCPUs (AMD EPYC).", "searches for saddles and their ends with a learned potential, and not DFT (88 atoms): 22 s on one shared H100.", "rev-vdW-DF2 force constants of an adsorbate by finite differences in our DFT code (88 atoms): 463 s on 16 vCPUs (AMD EPYC)."]}